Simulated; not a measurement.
{"formula": "K6O(AsO4)Cl", "space_group": "F-43m", "property": "orbital make-up of the electronic states", "method": {"name": "r²SCAN, with Löwdin's projections of the states", "program": "our DFT code", "known_error": "In our tests on 61 crystals, our DFT code and VASP agreed within 0.05 eV on a centre and 1 point on a share nine times in ten, but another choice of orbitals often changes a share by 10 to 60% of itself, and typically moves a centre by 0.1 eV, or by 0.3 for an early metal's d and 0.7 for a metal's p."}, "notes": ["Our DFT code projects the states on free atoms' orbitals, made orthogonal by Löwdin's method, and our own script averages over energy, so counts and shares are approximate.", "A shell's centre is the mean energy of the middle 80% of its filled states, over all its element's atoms, and its marks are the means around their 10% and 90% points. Its count includes its share of the bonds, so a formally empty shell has one too.", "What a shell has below the lowest energy that is counted, as in the 2s bands of N, O and F, is left out, so its count can be short.", "Energies are from the valence-band top, and states are counted down to −12 eV, or −17 for K 3p and As 4s. A shell may have gaps between its marks, so its centre is a mean and needn't be a level. Weight in a distant band can pull a mark far out, and the centre too.", "The shares of the highest filled and the lowest empty state are means over any states that are degenerate with them. Those within 0.3 eV can differ, since a flatter band nearby can outweigh that state.", "The remaining notes are on the crystal's structure and ground state.", "The gap in r²SCAN is typically 20 to 30% too narrow, by our tests."], "caution": "Some of these results are doubtful; see the notes after them.", "values": {"filled_shells": {"K 3p": {"electrons_per_atom": 6.0, "centre_eV": -13.31, "lower_mark_eV": -13.6, "upper_mark_eV": -13.1}, "As 4s": {"electrons_per_atom": 0.5, "centre_eV": -8.73, "lower_mark_eV": -9.1, "upper_mark_eV": -8.7}, "As 4p": {"electrons_per_atom": 1.2, "centre_eV": -5.25, "lower_mark_eV": -5.3, "upper_mark_eV": -4.6}, "O 2p": {"electrons_per_atom": 5.1, "centre_eV": -2.38, "lower_mark_eV": -5.5, "upper_mark_eV": 0.0}, "Cl 3p": {"electrons_per_atom": 5.8, "centre_eV": -3.03, "lower_mark_eV": -3.1, "upper_mark_eV": -2.8}}, "shares_within_0.3_eV_of_the_valence_band_top_percent": {"O 2p": 90, "the rest": 10}, "shares_within_0.3_eV_of_the_conduction_band_bottom_percent": {"O 2p": 4, "As 4s": 1, "the rest": 94}, "shares_of_the_highest_filled_state_percent": {"O 2p": 91, "the rest": 9}, "shares_of_the_lowest_empty_state_percent": {"O 2p": 3, "As 4s": 1, "the rest": 96}}, "structure": {"cell": {"a": 10.681}, "sites": [["K", "24f", 0.2375, 0, 0], ["As", "4c", 0.25, 0.25, 0.25], ["O", "4a", 0, 0, 0], ["O", "16e", 0.3419, 0.3419, 0.3419], ["Cl", "4d", 0.75, 0.75, 0.75]], "relaxed_in": "r²SCAN", "starting_structure": "a calculated one, made by putting other elements into a structure from the Materials Project or the Crystallography Open Database and relaxing it with the learned potential PET-OMat"}, "ground_state": {"method": "r²SCAN", "program": "our DFT code", "energy_above_hull_meV_per_atom": 46, "magnetic_order": "none"}, "notes_on_the_results": {"notes": ["The highest energy at which K 3p holds most of the states is −12.65 eV, and the next band begins 3.85 eV above that.", "The rest of the states lies in shells that aren't named, such as most elements' outer s, or in no orbital, as between the atoms. At the conduction-band bottom it is so large that the named shells are a poor description. Most metals' empty p shells aren't projected on, so their neighbours' counts and shares take in part of that weight."]}, "run_times": {"this_property": ["Our DFT code, r²SCAN single point with density of states (13 atoms, 4×4×4 k-mesh, 9×9×9 k-mesh for the density of states): 18 s on 16 vCPUs (Intel Xeon)."]}}